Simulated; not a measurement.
{"formula": "NiAg2Zn3", "space_group": "Cmmm", "property": "orbital make-up of the electronic states", "method": {"name": "r²SCAN, with Löwdin's projections of the states", "program": "our DFT code", "known_error": "In our tests on 61 crystals, our DFT code and VASP agreed within 0.05 eV on a centre and 1 point on a share nine times in ten, but another choice of orbitals often changes a share by 10 to 60% of itself, and typically moves a centre by 0.1 eV, or by 0.3 for an early metal's d and 0.7 for a metal's p."}, "notes": ["Our DFT code projects the states on free atoms' orbitals, made orthogonal by Löwdin's method, and our own script averages over energy, so counts and shares are approximate.", "A shell's centre is the mean energy of the middle 80% of its filled states, over all its element's atoms, and its marks are the means around their 10% and 90% points. Its count includes its share of the bonds, so a formally empty shell has one too.", "In our tests against measurement (in arXiv:1505.05245 and arXiv:2007.11150), r²SCAN put the d states of Zn and Cd 1.6 to 3.2 eV too high.", "Energies are from the Fermi level, and states are counted down to −12 eV, or −17 for Zn 3d. A shell may have gaps between its marks, so its centre is a mean and needn't be a level. Weight in a distant band can pull a mark far out, and the centre too.", "Densities of states are of both spins, and are converged to about 5%, except beside narrow peaks and in dips. Those at the Fermi level are averaged over about 0.1 eV, so beside a steep edge they take in its tail."], "caution": "Some of these results are doubtful; see the notes after them.", "values": {"filled_shells": {"Ni 3d": {"electrons_per_atom": 9.1, "centre_eV": -1.63, "lower_mark_eV": -2.9, "upper_mark_eV": -0.7}, "Ag 4d": {"electrons_per_atom": 9.9, "centre_eV": -5.41, "lower_mark_eV": -7.0, "upper_mark_eV": -4.3}, "Zn 3d": {"electrons_per_atom": 10.0, "centre_eV": -7.66, "lower_mark_eV": -8.1, "upper_mark_eV": -6.8}}, "states_at_the_fermi_level_per_eV_per_atom": 0.34, "mean_states_per_eV_per_atom_in_ranges_from_the_fermi_level": {"−1.5 to 0 eV": 0.66, "−0.3 to 0 eV": 0.38, "0 to 0.3 eV": 0.31, "0 to 1.5 eV": 0.24}, "shares_at_the_fermi_level_percent": {"Ni 3d": 30, "Ag 4d": 4, "Zn 3d": 1, "the rest": 65}, "states_at_the_fermi_level_per_eV_per_atom_of_its_element": {"Ni 3d": 0.62, "Ag 4d": 0.042, "Zn 3d": 0.006}}, "structure": {"cell": {"a": 4.236, "b": 12.775, "c": 6.304}, "sites": [["Ni", "4i", 0, 0.3416, 0], ["Ag", "2a", 0, 0, 0], ["Ag", "2d", 0, 0, 0.5], ["Ag", "4j", 0, 0.3358, 0.5], ["Zn", "4l", 0, 0.5, 0.2355], ["Zn", "8n", 0, 0.1784, 0.2164]], "relaxed_in": "r²SCAN", "starting_structure": "a calculated one from the Alexandria database"}, "ground_state": {"method": "r²SCAN", "program": "our DFT code", "energy_above_hull_meV_per_atom": 59, "magnetic_order": "none"}, "notes_on_the_results": {"notes": ["Within 1.5 eV of the Fermi level the density of states, per eV and atom and averaged over about 0.1 eV, is highest (1.58) at −1.45 eV. It stays above half of that from −2.12 to −1.18 eV, which reaches beyond those 1.5 eV. Within 1.5 eV of the Fermi level it is lowest (0.19) at the upper end of that range.", "The rest of the states lies in shells that aren't named, such as most elements' outer s, or in no orbital, as between the atoms. At the Fermi level it is so large that the named shells are a poor description. Most metals' empty p shells aren't projected on, so their neighbours' counts and shares take in part of that weight."]}, "run_times": {"this_property": ["Our DFT code, r²SCAN single point with density of states (12 atoms, 486 k-points, 2,816-point k-mesh for the density of states): 25 s on 16 vCPUs (AMD EPYC)."]}}